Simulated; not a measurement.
{"formula": "TbNi2Ge2", "space_group": "I4/mmm", "property": "phonon spectrum", "method": {"name": "harmonic phonons by finite displacements in r²SCAN", "program": "Our DFT code for the forces and phonopy 4.13 for the interpolation, with our own scripts for the force constants and sums", "known_error": "In our tests on crystals that r²SCAN makes metals without moments, the entropy at 298 K was typically 2% from the measured one and at worst 13% too low (13 crystals), the highest optical frequency at Γ, without any longitudinal shift, typically 4% and at worst 14% (14), and the zone's boundary wasn't tested."}, "notes": ["The force constants are from frozen waves at 10 distinct wavevectors, on a superlattice that is at least 11 Å across.", "The electrons are smeared by 0.15 eV, which weakens any anomaly that comes from the Fermi surface.", "The sums over the modes are given whether or not the crystal survives to each temperature, and leave out anharmonicity, thermal expansion and the electrons' part.", "The sums also lack the part of the 4f electrons that are held in the core.", "The k-points can move a metal's low modes far: in our tests a denser mesh raised one by half in one metal, and made a large imaginary one real in another.", "An instability that the Fermi surface causes between the calculated wavevectors could be missed, as could a weak one to a uniform strain.", "The Debye temperature is that of a Debye spectrum with the same mean frequency, and can lie far from the usual one, which rests on the sound waves.", "The dispersion's lines are in the reciprocal axes of the conventional cell, and run from Γ up to the wave that doubles the primitive cell. A point with * is interpolated, which is least sure for the lowest branches, and can make a real mode imaginary.", "Wavevectors q are in the reciprocal axes of the conventional cell.", "Our tests of these vibrations against measurement had no crystal with a partly filled 4f shell in the core.", "The remaining notes are on the crystal's structure and ground state.", "Tb is calculated as trivalent, with its 4f electrons held in the core, so their moment and levels are left out. Its PAW file is pslibrary's, regenerated with an added f projector that was set by agreement with VASP."], "values": {"has_imaginary_modes": false, "highest_frequency_cm-1": 263, "optical_frequencies_at_gamma_cm-1": [73, 73, 115, 122, 122, 173, 235, 238, 258, 258, 260, 260], "frequencies_at_zone_boundary_cm-1": {"q = (1/2, 0, 1/2)": [51, 54, 83, 84, 104, 106, 140, 144, 155, 229, 232, 236, 253, 254, 257], "q = (0, 0, 1)": [65, 65, 86, 87, 87, 106, 106, 155, 176, 177, 252, 256, 256, 263, 263], "q = (1/2, 1/2, 0)": [78, 94, 97, 97, 109, 119, 156, 194, 195, 213, 216, 240, 248, 251, 258]}, "dispersion_cm-1": {"(ζ, 0, 0)": {"ζ = 0": [0, 0, 0, 73, 73, 115, 122, 122, 173, 235, 238, 258, 258, 260, 260], "ζ = 1/4*": [39, 49, 65, 89, 105, 111, 114, 117, 174, 227, 232, 254, 255, 258, 259], "ζ = 1/2": [52, 55, 82, 89, 102, 105, 134, 154, 156, 231, 232, 236, 253, 253, 254], "ζ = 3/4*": [60, 70, 73, 89, 104, 107, 108, 154, 171, 193, 246, 251, 253, 258, 259], "ζ = 1": [65, 65, 86, 87, 87, 106, 106, 155, 176, 177, 252, 256, 256, 263, 263]}, "(ζ, ζ, 0)": {"ζ = 0": [0, 0, 0, 73, 73, 115, 122, 122, 173, 235, 238, 258, 258, 260, 260], "ζ = 1/8*": [36, 41, 61, 79, 88, 111, 115, 123, 175, 230, 233, 257, 257, 259, 260], "ζ = 1/4": [67, 71, 99, 104, 108, 111, 112, 121, 181, 217, 231, 248, 254, 259, 259], "ζ = 3/8*": [83, 89, 90, 100, 114, 120, 145, 157, 191, 213, 233, 234, 250, 255, 258], "ζ = 1/2": [78, 94, 97, 97, 109, 119, 156, 194, 195, 213, 216, 240, 248, 251, 258]}, "(0, 0, ζ)": {"ζ = 0": [0, 0, 0, 73, 73, 115, 122, 122, 173, 235, 238, 258, 258, 260, 260], "ζ = 1/4*": [22, 22, 39, 76, 76, 115, 120, 120, 173, 227, 241, 257, 257, 261, 261], "ζ = 1/2": [42, 42, 71, 81, 81, 115, 115, 120, 175, 210, 244, 256, 256, 263, 263], "ζ = 3/4*": [58, 58, 84, 85, 85, 109, 109, 138, 176, 191, 249, 256, 256, 263, 263], "ζ = 1": [65, 65, 86, 87, 87, 106, 106, 155, 176, 177, 252, 256, 256, 263, 263]}}, "density_of_states": {"bin_width_cm-1": 20, "percent_of_modes": [0, 1, 4, 8, 14, 16, 5, 5, 6, 2, 4, 9, 23, 4]}, "mean_frequency_cm-1": 162, "mean_frequency_by_element_cm-1": {"Tb": 98, "Ni": 171, "Ge": 185}, "debye_temperature_of_the_mean_frequency_K": 311, "widest_gap_cm-1": 0, "zero_point_energy_meV_per_atom": 30.2, "vibrational_free_energy_meV_per_atom": {"50 K": 30, "100 K": 25, "200 K": 5, "298 K": -26, "600 K": -164, "1000 K": -406}, "vibrational_entropy_J_per_K_mol_atoms": {"50 K": 3.9, "100 K": 12.2, "200 K": 25.6, "298 K": 34.7, "600 K": 51.6, "1000 K": 64.3}, "isochoric_heat_capacity_J_per_K_mol_atoms": {"50 K": 7.9, "100 K": 16.1, "200 K": 21.9, "298 K": 23.5, "600 K": 24.6, "1000 K": 24.8}, "isochoric_specific_heat_at_298_K_J_per_g_K": 0.279, "mean_on_site_force_constant_N_per_m": {"Tb": 96, "Ni": 118, "Ge": 170}, "rms_displacement_along_one_axis_at_298_K_Å": {"Tb": 0.079, "Ni": 0.096, "Ge": 0.085}, "rms_displacement_along_one_axis_at_0_K_Å": {"Tb": 0.034, "Ni": 0.046, "Ge": 0.04}, "rms_displacement_by_axis_at_298_K_Å": {"Tb": {"c": 0.087, "perpendicular to c": 0.074}, "Ni": {"c": 0.085, "perpendicular to c": 0.101}, "Ge": {"c": 0.084, "perpendicular to c": 0.086}}}, "structure": {"cell": {"a": 4.046, "c": 9.722}, "sites": [["Tb", "2a", 0, 0, 0], ["Ni", "4d", 0, 0.5, 0.25], ["Ge", "4e", 0, 0, 0.3703]], "relaxed_in": "r²SCAN", "starting_structure": "a calculated one from the Materials Project"}, "ground_state": {"method": "r²SCAN", "program": "our DFT code", "energy_above_hull_meV_per_atom": 0, "magnetic_order_without_4f_moments": "none"}, "notes_on_the_results": {"notes": ["The zone's boundary is listed only where a wave doubles the cell. The softest mode there has 58% of its kinetic energy on Ni and 42% on Ge, and moves the atoms mostly perpendicular to c. Ni moves furthest.", "The spectrum has no gap wider than 6 cm⁻¹."]}, "run_times": {"this_property": ["Our DFT code, r²SCAN single point (5 atoms, 1,152 k-points): 20 s on 4 vCPUs (Intel Xeon).", "Our DFT code, r²SCAN single point, 35 runs: from 11 s (5 atoms, 1,152 k-points) to 4.6 min (20 atoms, 288 k-points) on 16 vCPUs, summing to 50 min.", "phonopy, phonon spectrum and thermal properties from given force constants (5 atoms): 1 s on 4 vCPUs (AMD EPYC).", "phonopy, phonon density of states from given force constants (5 atoms): 1 s on 4 vCPUs (AMD EPYC).", "phonopy, phonon dispersion from given force constants (5 atoms): 1 s on 4 vCPUs (AMD EPYC).", "Together these used 13 vCPU-hours."]}}